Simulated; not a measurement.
{"material": "amorphous Ge₀.₇Ti₀.₃O₂ on 4H-SiC", "family": "amorphous insulators on GaN and silicon carbide", "design": {"channel": "4H-SiC", "host": "Ge", "guest": "Ti", "share": 0.3, "nitrogen": 0}, "what": "one cell of amorphous Ge₀.₇Ti₀.₃O₂", "formula": "Ti11Ge26O74", "method": "Quenched from the melt with the learned potential PET-MAD, which also gave the vibrations, and relaxed with its cell in r²SCAN (our DFT code). The gap with vibrations is from one snapshot, so its difference from the gap at rest is noisy. A gap is at Γ. It passes over one filled level for every 20 anions, and up to as many empty ones that are spread over fewer than ten atoms. The optical permittivity is from r²SCAN in VASP.", "check_against_measurements": {"summary": "Barriers for holes were compared with 18 photoemission values from three groups, mostly of simple oxides on GaN. A change of insulator within one group's values was 0.63 eV off, against 1.03 eV for predicting no change, but among the metal oxides alone it was hardly better than predicting no change. Barriers for electrons failed the same check (1.6 eV off, no better than no change), and oxynitrides, the interface's own dipole and the other properties are unchecked.", "properties": {"barrier for holes": {"bar": "missed, with an error in a change of 0.63 eV, where 0.5 was allowed and predicting no change gives 1.03", "least_change_taken_as_resolved": "0.65 eV"}}, "failed": {"barrier for electrons": "an error in a change of 1.63 eV, against a bar of 0.50 and 1.60 for predicting no change"}}, "known_limit": "Against 12 measured cases on GaN and SiC, ten of this method's conduction edges were within about 0.8 eV, as often high as low. MgO's was about 3 eV too low, and that of an oxide of Al and Ti 1.5 eV too high. So a change in the barrier for electrons between insulators was no better than predicting none.", "caveats": ["By our own rule, a cell is partly crystallised if its cations' strongest Bragg peak is over half a perfect crystal's. Glassy ones have 0.15 to 0.4 of it, and some lie between.", "The hybrid's gaps of these glasses can miss those of real films by about 2 eV either way. Silica's is 9.9 eV against a measured 8.9 (Afanas'ev and Stesmans, 2000), and MgO's barriers on GaN are 2.3 eV for holes and 0.1 for electrons, against a measured 1.2 and 2.8 (Supardan and colleagues, 2019)."], "quench_ps": 14.7, "partly_crystallised": false, "density_g_cm3": 3.508, "optical_permittivity_zz": 3.095, "gap_ev": {"r2scan": 3.915, "hse06": 4.932, "dielectric_dependent_pbe0": 6.463, "dielectric_dependent_pbe0_with_vibrations": 6.44}, "cations": {"Ge": {"anions_around": 4.154, "median_bond_angstrom": 1.758}, "Ti": {"anions_around": 5.182, "median_bond_angstrom": 1.889}}, "largest_force_left_ev_angstrom": 0.051, "structure_from_learned_potential": {"lattice_angstrom": [[12.016, 0.0, 0.0], [0.0, 12.016, 0.0], [0.0, 0.0, 12.016]], "sites_fractional": [["O", 0.136, 0.4109, 0.5144], ["O", 0.1918, 0.2754, 0.3154], ["O", 0.513, 0.3849, 0.0409], ["O", 0.5059, 0.9241, 0.5782], ["Ge", 1.0, 0.049, 0.7094], ["Ge", 0.5893, 0.3014, 0.9522], ["Ge", 0.7589, 0.509, 0.9376], ["Ge", 0.2096, 0.9851, 0.5653], ["O", 0.9968, 0.1925, 0.1707], ["O", 0.7461, 0.1062, 0.5442], ["O", 0.3362, 0.8061, 0.2695], ["Ge", 0.5649, 0.6694, 0.9082], ["O", 0.56, 0.2368, 0.4301], ["O", 0.9184, 0.4144, 0.2399], ["O", 0.3075, 0.949, 0.4507], ["Ti", 0.6823, 0.1394, 0.4159], ["Ge", 0.2859, 0.9436, 0.8102], ["O", 0.897, 0.5803, 0.4002], ["O", 0.7959, 0.0509, 0.1402], ["Ge", 0.4832, 0.2276, 0.3016], ["O", 0.3845, 0.8436, 0.0469], ["Ge", 0.7789, 0.5158, 0.4615], ["O", 0.724, 0.8678, 0.5406], ["Ge", 0.7918, 0.3386, 0.276], ["O", 0.2231, 0.0442, 0.8945], ["O", 0.4277, 0.3533, 0.2557], ["Ge", 0.4497, 0.4535, 0.1501], ["O", 0.6958, 0.3833, 0.8967], ["O", 0.6282, 0.0048, 0.3836], ["O", 0.8341, 0.563, 0.8256], ["O", 0.4893, 0.1515, 0.6293], ["O", 0.6646, 0.6039, 0.995], ["O", 0.8085, 0.2775, 0.132], ["Ge", 0.1156, 0.4699, 0.6459], ["O", 0.2194, 0.1273, 0.5271], ["O", 0.1098, 0.8413, 0.2728], ["O", 0.2195, 0.5707, 0.6617], ["O", 0.6508, 0.0035, 0.7275], ["O", 0.5214, 0.5718, 0.2004], ["Ge", 0.2718, 0.0617, 0.033], ["Ti", 0.9148, 0.5715, 0.2495], ["Ti", 0.4424, 0.2852, 0.5753], ["O", 0.6455, 0.176, 0.9957], ["O", 0.7621, 0.529, 0.604], ["O", 0.658, 0.5757, 0.4025], ["O", 0.0866, 0.9379, 0.4906], ["O", 0.8902, 0.9601, 0.6722], ["O", 0.9428, 0.0003, 0.3119], ["Ti", 0.9795, 0.2618, 0.7714], ["O", 0.4111, 0.4771, 0.8067], ["Ti", 0.238, 0.4142, 0.4019], ["Ge", 0.2627, 0.156, 0.3907], ["O", 0.2222, 0.7005, 0.0756], ["O", 0.5117, 0.7963, 0.4022], ["O", 0.2642, 0.8025, 0.851], ["O", 0.1033, 0.3699, 0.1118], ["O", 0.1027, 0.3769, 0.7637], ["Ti", 0.929, 0.3492, 0.0784], ["Ge", 0.3197, 0.6104, 0.562], ["O", 0.2856, 0.733, 0.4943], ["Ti", 0.501, 0.0166, 0.6938], ["Ge", 0.6528, 0.5516, 0.2581], ["Ge", 0.3653, 0.8224, 0.4104], ["O", 0.3352, 0.3025, 0.6804], ["O", 0.7742, 0.6153, 0.2067], ["O", 0.0101, 0.1817, 0.6436], ["Ti", 0.4953, 0.9315, 0.9887], ["O", 0.0383, 0.6101, 0.1768], ["O", 0.1252, 0.9744, 0.698], ["O", 0.3819, 0.1239, 0.3071], ["Ge", 0.5971, 0.8898, 0.4718], ["Ge", 0.3768, 0.3371, 0.8157], ["O", 0.3428, 0.284, 0.4508], ["O", 0.4366, 0.9709, 0.8369], ["Ge", 0.5041, 0.524, 0.7043], ["O", 0.5291, 0.407, 0.619], ["O", 0.7855, 0.3743, 0.4224], ["O", 0.3193, 0.4969, 0.1108], ["Ge", 0.6588, 0.0972, 0.1158], ["Ge", 0.7557, 0.9834, 0.6286], ["O", 0.8648, 0.3478, 0.7271], ["Ge", 0.8918, 0.107, 0.2303], ["Ge", 0.3219, 0.7353, 0.9697], ["Ge", 0.8618, 0.4916, 0.7029], ["O", 0.19, 0.4962, 0.2856], ["O", 0.1615, 0.0771, 0.3054], ["O", 0.812, 0.1915, 0.3269], ["O", 0.3215, 0.9664, 0.6698], ["Ge", 0.136, 0.2389, 0.1856], ["O", 0.3406, 0.5057, 0.4643], ["O", 0.9656, 0.1182, 0.8344], ["Ti", 0.136, 0.3829, 0.9319], ["O", 0.9877, 0.5384, 0.6471], ["O", 0.445, 0.6341, 0.6296], ["O", 0.2242, 0.1881, 0.0861], ["O", 0.6048, 0.1721, 0.2329], ["Ge", 0.08, 0.9625, 0.3485], ["O", 0.6014, 0.5994, 0.7829], ["O", 0.4252, 0.6371, 0.9468], ["O", 0.9924, 0.3105, 0.9374], ["O", 0.6679, 0.4065, 0.2342], ["Ti", 0.1727, 0.5355, 0.1345], ["O", 0.2711, 0.3194, 0.9112], ["O", 0.5723, 0.812, 0.9179], ["Ti", 0.2241, 0.8275, 0.1756], ["O", 0.4143, 0.0621, 0.0373], ["O", 0.2007, 0.9573, 0.1049], ["O", 0.8642, 0.4775, 0.0343], ["O", 0.4958, 0.2588, 0.8488], ["O", 0.6018, 0.9681, 0.0892], ["O", 0.1413, 0.5199, 0.9713]]}, "structure_after_r2scan": {"lattice_angstrom": [[11.888, 0.097, 0.132], [0.097, 11.962, 0.272], [0.132, 0.272, 11.986]], "sites_fractional": [["O", 0.1363, 0.4139, 0.5071], ["O", 0.1891, 0.2781, 0.3171], ["O", 0.5118, 0.3624, 0.0448], ["O", 0.5109, 0.9139, 0.5976], ["Ge", 0.9985, 0.0474, 0.7292], ["Ge", 0.5903, 0.2919, 0.9467], ["Ge", 0.7513, 0.5056, 0.9267], ["Ge", 0.2161, 0.9855, 0.5699], ["O", 0.9999, 0.1896, 0.173], ["O", 0.7527, 0.1108, 0.5635], ["O", 0.3501, 0.8185, 0.2707], ["Ge", 0.5604, 0.6717, 0.8945], ["O", 0.5623, 0.2439, 0.4246], ["O", 0.9123, 0.4148, 0.236], ["O", 0.318, 0.9548, 0.4564], ["Ti", 0.6881, 0.1466, 0.4352], ["Ge", 0.2669, 0.9563, 0.8129], ["O", 0.8836, 0.5785, 0.3915], ["O", 0.7989, 0.0432, 0.1516], ["Ge", 0.4882, 0.2284, 0.2968], ["O", 0.3897, 0.8384, 0.0488], ["Ge", 0.7644, 0.5115, 0.4538], ["O", 0.7334, 0.8701, 0.5554], ["Ge", 0.7872, 0.3359, 0.2749], ["O", 0.2213, 0.0631, 0.9], ["O", 0.4234, 0.3565, 0.2572], ["Ge", 0.4451, 0.4479, 0.1388], ["O", 0.688, 0.3836, 0.8835], ["O", 0.6334, 0.0149, 0.4035], ["O", 0.8317, 0.5631, 0.8152], ["O", 0.493, 0.1487, 0.624], ["O", 0.6534, 0.5972, 0.9853], ["O", 0.8092, 0.2715, 0.1356], ["Ge", 0.1123, 0.4718, 0.6364], ["O", 0.2143, 0.1287, 0.53], ["O", 0.1191, 0.8405, 0.2875], ["O", 0.2183, 0.5678, 0.6552], ["O", 0.6496, 0.002, 0.7421], ["O", 0.5128, 0.5688, 0.183], ["Ge", 0.2764, 0.0677, 0.0361], ["Ti", 0.9061, 0.5724, 0.2411], ["Ti", 0.4459, 0.2861, 0.5707], ["O", 0.6621, 0.1708, 0.9895], ["O", 0.7511, 0.5275, 0.5966], ["O", 0.6421, 0.5703, 0.392], ["O", 0.0942, 0.9329, 0.5047], ["O", 0.8936, 0.956, 0.6917], ["O", 0.9462, 0.999, 0.3254], ["Ti", 0.9779, 0.2626, 0.7743], ["O", 0.4281, 0.4675, 0.8099], ["Ti", 0.2438, 0.4165, 0.396], ["Ge", 0.2636, 0.1585, 0.3929], ["O", 0.225, 0.7012, 0.0837], ["O", 0.5238, 0.8051, 0.4103], ["O", 0.2461, 0.8166, 0.8642], ["O", 0.1003, 0.3714, 0.1095], ["O", 0.0983, 0.3797, 0.7587], ["Ti", 0.9277, 0.3477, 0.0771], ["Ge", 0.322, 0.6083, 0.5549], ["O", 0.2888, 0.7361, 0.4898], ["Ti", 0.4997, 0.0145, 0.7033], ["Ge", 0.6424, 0.5496, 0.247], ["Ge", 0.3751, 0.8296, 0.4121], ["O", 0.3373, 0.3045, 0.6792], ["O", 0.7651, 0.6143, 0.1938], ["O", 0.0115, 0.1785, 0.6532], ["Ti", 0.4995, 0.9296, 0.987], ["O", 0.0317, 0.6112, 0.1669], ["O", 0.1287, 0.9746, 0.718], ["O", 0.3857, 0.1264, 0.3114], ["Ge", 0.6044, 0.8918, 0.4879], ["Ge", 0.3801, 0.3311, 0.8135], ["O", 0.3411, 0.2852, 0.4531], ["O", 0.4263, 0.974, 0.8423], ["Ge", 0.5127, 0.5202, 0.6986], ["O", 0.5356, 0.4044, 0.6138], ["O", 0.777, 0.3693, 0.4216], ["O", 0.3158, 0.4901, 0.0909], ["Ge", 0.6626, 0.0901, 0.1142], ["Ge", 0.7588, 0.9818, 0.6452], ["O", 0.864, 0.3498, 0.7225], ["Ge", 0.8927, 0.1041, 0.2363], ["Ge", 0.3191, 0.7416, 0.9702], ["Ge", 0.8568, 0.4947, 0.6925], ["O", 0.1947, 0.5006, 0.2759], ["O", 0.1656, 0.0765, 0.3113], ["O", 0.8123, 0.1887, 0.333], ["O", 0.3227, 0.9697, 0.6746], ["Ge", 0.1375, 0.2409, 0.1881], ["O", 0.3441, 0.5083, 0.4556], ["O", 0.959, 0.1191, 0.8486], ["Ti", 0.1334, 0.3896, 0.9254], ["O", 0.9828, 0.5424, 0.6318], ["O", 0.4459, 0.629, 0.6228], ["O", 0.2373, 0.192, 0.0972], ["O", 0.6038, 0.17, 0.223], ["Ge", 0.0854, 0.9612, 0.3603], ["O", 0.6038, 0.6056, 0.7703], ["O", 0.4163, 0.6432, 0.9257], ["O", 0.9934, 0.3104, 0.9372], ["O", 0.6624, 0.4039, 0.2303], ["Ti", 0.17, 0.5391, 0.1259], ["O", 0.2684, 0.3208, 0.9077], ["O", 0.5743, 0.813, 0.9078], ["Ti", 0.2305, 0.8281, 0.1831], ["O", 0.4203, 0.0599, 0.0393], ["O", 0.2051, 0.9585, 0.1086], ["O", 0.8545, 0.4715, 0.0253], ["O", 0.4949, 0.2438, 0.8507], ["O", 0.6093, 0.9614, 0.0843], ["O", 0.1347, 0.5266, 0.9629]]}, "run_times": ["r²SCAN and HSE06 on the channel's crystal in our DFT code (8 atoms): 8 s on 16 vCPUs (Intel Xeon).", "melt, quench and vibrations of the glass with PET-MAD, 6 runs (111 atoms): 2,378 to 5,101 s each on 4 vCPUs (AMD EPYC).", "r²SCAN relaxation of the glass in our DFT code, 6 runs (111 atoms): 291 to 815 s each on 16 vCPUs (Intel Xeon).", "levels of the glass in our DFT code, once with HSE06 and twice with dielectric-dependent PBE0, 6 runs (111 atoms): 622 to 1,038 s each on 16 vCPUs (Intel Xeon).", "melt and quench of the insulator on the channel with PET-MAD, 10 runs (282 atoms): 1,176 to 2,653 s each on 16 vCPUs (AMD EPYC).", "r²SCAN relaxation of the stack in our DFT code, 10 runs (378 atoms): 269 to 548 s each on 16 vCPUs (Intel Xeon)."]}